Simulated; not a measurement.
{"material": "amorphous SiO₂/largely crystalline HfO₂ with an oxide layer of 75% Li and 25% W", "family": "dipole layers between amorphous silica and largely crystalline hafnia", "design": {"dopant": "Li", "codopant": "W", "share": 25}, "added_cations_1e14_per_cm2": {"Li": 5.44, "W": 1.81}, "method": "Learned potentials made this structure. NEP89 quenched the two films, and PET-MAD relaxed them, and then, with every mass set to 25 u, melted the middle of the stack at 5000 K, held it at 3200 K for 4.5 ps, cooled it to 1400 K in 9 ps and then to 100 K, and relaxed it. r²SCAN at 500 eV (PAW, Γ point, dipole correction) then relaxed it for up to 12 steps, towards 0.12 eV/Å. Atoms tagged 0 stayed where the potentials put them, and those tagged 2 moved as one body. The undoped stacks' and crystalline oxides' values were calculated beforehand in the DFT code, with the same PAW files. A threshold shift is the vacuum step of a blank, which is the same stack with a layer of HfO₂, less this stack's.", "check_against_measurements": "This method missed its check: for six elements, differences between mean shifts were 0.32 V off, where 0.25 was allowed and predicting no change gives 0.44. That supports a large change's direction, and not its size. The other quantities are unchecked. No measured shift was compared for Li. No measured shift was compared for W.", "limits": "There is no silicon channel, gate metal or fixed charge, and the layer was put at the interface by hand. The potentials have no explicit long-range electrostatics. PET-MAD's energies favour large dipoles more than r²SCAN's do, so it probably exaggerates differences between layers. The slab's free faces can set its gap. The melt's height is fixed by an assumed volume for each oxide, which the added thickness mostly repeats.", "note": "This is one small glass. Its step scatters from glass to glass by 0.6 to 1.2 V, depending on the layer, so only the mean of many is a prediction. A state's shares are as the DFT code divides it among the atoms, and another division would give other shares.", "zero_of_the_shifts": "The blank only adds HfO₂ to HfO₂, which should shift nothing, yet its vacuum step lies 0.26 ± 0.05 V from that of the stack with no layer, for an unknown cause. So the zero of these shifts is unsure by about that much, and those from the blank were mostly more negative than the measured ones.", "threshold_shift_of_all_cells_V": {"mean": -0.741, "standard_error": 0.079, "cells": 127, "mean_from_the_stack_with_no_layer": -0.474}, "r2SCAN": {"vacuum_step_hafnia_less_silica_eV": -1.113, "slab_gap_eV": 2.921, "highest_filled_state_shares": {"O": 0.95, "Si": 0.01, "Hf": 0.03, "Li": 0.01, "W": 0.01}, "lowest_empty_state_shares": {"O": 0.38, "Si": 0.0, "Hf": 0.07, "Li": 0.01, "W": 0.54}, "threshold_shift_V": -0.664, "largest_force_left_eV_per_angstrom": 0.09, "dopants": {"Li": {"effective_coordination_number": 3.07, "oxygen_bond_angstrom": 1.992, "share_of_its_oxygens_on_Si": 0.37, "share_of_its_oxygens_on_Hf": 0.74}, "W": {"effective_coordination_number": 4.63, "oxygen_bond_angstrom": 1.847, "share_of_its_oxygens_on_Si": 0.0, "share_of_its_oxygens_on_Hf": 0.91}}, "Si_O_Si_bridges": 41, "oxygens_on_one_Si": 14, "O_O_bonds": 0}, "structure_from_the_learned_potentials": {"cell_angstrom": [10.5, 10.5, 29.0], "elements": "O O Si O Si Si Si O O O O Si O O O O O O O Si O Si O Si O Si Si O O Si O Si O O O O O Si O O Si O Si Si O O Si O O O O Si Si O O O Si O Si O O O O O O O O Si O Si Si O O O O O Hf O O Hf Hf Hf O O Hf O O O O O Hf O O Hf Hf Hf Hf O O O O O Hf O Hf O O O Hf O O O O O O O Hf Hf Hf Hf Hf O Hf Hf O O O O O O Hf O O Hf O O O Hf O O Hf O O O Li O O Li O O O Li O Li Li O O W W O Li", "tags": "10101110010010010110101010010010010000111011101000000100111001110110001011212111111121122221121212111121122121122222111111212111111121111221111111111111111111111", "positions_angstrom": [[3.498, 1.234, 10.138], [4.858, 1.587, 7.804], [5.097, 6.967, 9.691], [4.294, 5.002, 6.883], [0.478, 3.705, 11.592], [2.38, 1.213, 11.349], [0.404, 6.571, 11.459], [9.667, 4.363, 6.287], [8.791, 8.791, 8.43], [1.53, 2.569, 11.064], [9.619, 6.216, 7.95], [8.195, 3.984, 6.908], [7.188, 4.815, 10.698], [8.882, 0.385, 5.336], [7.023, 5.058, 6.552], [9.646, 3.681, 10.692], [2.601, 3.229, 6.071], [3.273, 1.286, 12.673], [7.432, 2.278, 10.552], [2.325, 1.642, 6.172], [1.487, 10.353, 11.371], [7.65, 1.052, 6.182], [4.77, 6.057, 11.007], [9.894, 7.629, 8.687], [2.25, 9.37, 13.696], [5.708, 5.776, 7.139], [1.197, 8.036, 6.411], [9.696, 6.161, 12.384], [0.794, 8.129, 8.008], [0.125, 5.529, 6.857], [5.85, 8.238, 10.357], [8.999, 10.402, 8.436], [2.305, 1.253, 7.775], [10.092, 9.37, 12.946], [0.942, 1.291, 5.429], [7.701, 0.554, 7.734], [5.988, 5.991, 8.727], [3.509, 1.893, 8.682], [6.792, 10.393, 11.227], [7.923, 10.072, 14.576], [5.961, 5.001, 11.793], [0.524, 9.231, 5.558], [6.254, 8.964, 11.752], [1.15, 9.233, 12.527], [0.211, 3.45, 13.134], [8.339, 3.732, 8.505], [0.196, 7.764, 16.341], [3.242, 3.494, 8.691], [4.696, 9.592, 7.248], [5.389, 7.23, 6.478], [7.774, 2.646, 6.129], [4.857, 0.524, 6.546], [4.173, 8.086, 7.155], [7.265, 8.208, 12.788], [3.883, 7.493, 8.649], [3.593, 0.827, 5.563], [8.14, 3.677, 10.108], [0.974, 2.985, 16.0], [9.227, 0.042, 13.706], [1.544, 5.079, 7.517], [6.196, 0.616, 5.648], [10.301, 0.925, 14.53], [4.962, 3.777, 11.918], [10.207, 7.315, 10.209], [0.556, 6.672, 5.79], [9.133, 0.378, 9.967], [1.254, 5.155, 11.232], [10.387, 0.167, 5.916], [2.803, 8.039, 6.295], [2.924, 4.26, 7.286], [8.05, 0.887, 11.067], [10.269, 0.291, 7.526], [4.97, 2.855, 20.407], [8.367, 1.048, 20.837], [5.991, 4.498, 21.841], [3.473, 9.482, 17.495], [1.716, 6.244, 22.817], [4.932, 6.215, 20.411], [5.499, 1.39, 13.935], [1.775, 9.571, 18.781], [6.718, 6.332, 17.242], [3.757, 0.108, 14.241], [4.878, 5.795, 17.036], [8.361, 8.013, 20.873], [9.402, 0.995, 22.595], [3.118, 7.646, 19.001], [5.238, 2.828, 16.27], [5.99, 0.997, 21.848], [8.188, 2.745, 22.942], [3.046, 7.996, 22.779], [6.879, 6.25, 21.222], [9.03, 4.832, 14.904], [5.426, 10.302, 15.747], [1.717, 9.741, 22.821], [3.999, 7.927, 20.939], [6.88, 2.746, 21.223], [3.804, 7.526, 16.909], [8.185, 6.24, 22.938], [7.2, 7.154, 15.424], [7.46, 6.213, 19.183], [2.763, 1.095, 15.531], [1.638, 0.987, 18.281], [9.403, 4.496, 22.582], [8.002, 4.604, 17.307], [8.507, 6.366, 13.911], [3.042, 0.994, 22.768], [10.465, 2.738, 21.879], [5.755, 8.116, 17.565], [6.88, 9.748, 21.226], [8.386, 4.522, 20.827], [2.424, 6.282, 20.975], [8.185, 9.742, 22.948], [10.464, 6.243, 21.882], [10.464, 9.741, 21.89], [5.989, 7.997, 21.849], [0.677, 4.491, 23.655], [3.863, 4.478, 20.882], [4.019, 1.074, 20.864], [6.324, 8.735, 14.598], [1.635, 6.184, 19.008], [5.405, 10.122, 18.043], [10.174, 7.405, 14.889], [9.402, 7.996, 22.591], [9.168, 8.437, 19.056], [3.044, 4.497, 22.767], [9.343, 7.572, 17.299], [4.342, 8.05, 15.055], [0.58, 7.976, 19.47], [7.315, 2.889, 19.202], [6.871, 0.967, 17.309], [9.86, 3.069, 14.88], [5.0, 9.621, 20.232], [0.676, 0.996, 23.664], [8.576, 1.162, 18.601], [1.46, 7.687, 12.03], [9.494, 1.454, 16.903], [2.734, 4.545, 19.109], [1.715, 2.743, 22.815], [0.675, 7.99, 23.662], [7.376, 9.796, 19.153], [0.902, 0.943, 16.413], [2.5, 9.808, 20.77], [10.208, 5.458, 18.939], [2.533, 2.643, 20.956], [5.07, 2.039, 12.21], [4.396, 1.104, 18.829], [5.045, 9.224, 12.856], [2.933, 2.956, 15.833], [9.828, 2.917, 18.971], [6.708, 5.606, 13.078], [7.811, 2.455, 15.028], [1.579, 2.722, 19.205], [8.745, 1.05, 12.503], [3.444, 4.463, 10.986], [5.363, 2.698, 18.377], [1.575, 6.881, 16.947], [0.789, 9.291, 16.691], [6.328, 1.66, 15.547], [8.764, 4.37, 18.917], [9.99, 10.196, 18.945], [3.441, 7.838, 13.334]]}, "structure_after_r2SCAN": {"cell_angstrom": [10.5, 10.5, 29.0], "elements": "O O Si O Si Si Si O O O O Si O O O O O O O Si O Si O Si O Si Si O O Si O Si O O O O O Si O O Si O Si Si O O Si O O O O Si Si O O O Si O Si O O O O O O O O Si O Si Si O O O O O Hf O O Hf Hf Hf O O Hf O O O O O Hf O O Hf Hf Hf Hf O O O O O Hf O Hf O O O Hf O O O O O O O Hf Hf Hf Hf Hf O Hf Hf O O O O O O Hf O O Hf O O O Hf O O Hf O O O Li O O Li O O O Li O Li Li O O W W O Li", "tags": "10101110010010010110101010010010010000111011101000000100111001110110001011212111111121122221121212111121122121122222111111212111111121111221111111111111111111111", "positions_angstrom": [[3.441, 1.269, 10.155], [4.858, 1.587, 7.804], [5.08, 6.949, 9.687], [4.294, 5.002, 6.883], [0.393, 3.756, 11.636], [2.311, 1.261, 11.363], [0.307, 6.628, 11.515], [9.667, 4.363, 6.287], [8.791, 8.791, 8.43], [1.488, 2.647, 11.126], [9.619, 6.216, 7.95], [8.195, 3.984, 6.908], [7.131, 4.806, 10.716], [8.882, 0.385, 5.336], [7.023, 5.058, 6.552], [9.585, 3.693, 10.704], [2.601, 3.229, 6.071], [3.182, 1.299, 12.696], [7.364, 2.279, 10.476], [2.325, 1.642, 6.172], [1.396, 10.414, 11.346], [7.65, 1.052, 6.182], [4.706, 6.025, 10.972], [9.894, 7.629, 8.687], [2.083, 9.48, 13.723], [5.708, 5.776, 7.139], [1.197, 8.036, 6.411], [9.574, 6.264, 12.426], [0.794, 8.129, 8.008], [0.125, 5.529, 6.857], [5.842, 8.2, 10.373], [8.999, 10.402, 8.436], [2.305, 1.253, 7.775], [9.964, 9.503, 12.932], [0.942, 1.291, 5.429], [7.701, 0.554, 7.734], [5.988, 5.991, 8.727], [3.509, 1.893, 8.682], [6.726, 10.404, 11.184], [7.804, 10.198, 14.588], [5.895, 5.009, 11.8], [0.524, 9.231, 5.558], [6.187, 8.989, 11.744], [1.018, 9.333, 12.529], [0.066, 3.533, 13.169], [8.339, 3.732, 8.505], [-0.038, 7.988, 16.355], [3.242, 3.494, 8.691], [4.696, 9.592, 7.248], [5.389, 7.23, 6.478], [7.774, 2.646, 6.129], [4.857, 0.524, 6.546], [4.173, 8.086, 7.155], [7.204, 8.299, 12.82], [3.883, 7.493, 8.649], [3.593, 0.827, 5.563], [8.088, 3.684, 10.101], [0.852, 3.165, 15.984], [9.104, 0.168, 13.709], [1.544, 5.079, 7.517], [6.196, 0.616, 5.648], [10.152, 1.058, 14.551], [4.906, 3.781, 11.961], [10.165, 7.33, 10.215], [0.556, 6.672, 5.79], [9.099, 0.384, 9.972], [1.154, 5.217, 11.304], [10.387, 0.167, 5.916], [2.803, 8.039, 6.295], [2.924, 4.26, 7.286], [7.979, 0.906, 11.032], [10.269, 0.291, 7.526], [4.687, 3.062, 20.412], [8.097, 1.26, 20.824], [5.713, 4.703, 21.834], [3.25, 9.698, 17.505], [1.438, 6.449, 22.81], [4.654, 6.421, 20.405], [5.366, 1.401, 13.949], [1.534, 9.781, 18.796], [6.392, 6.497, 17.213], [3.597, 0.164, 14.334], [4.557, 5.986, 16.942], [8.087, 8.195, 20.856], [9.124, 1.201, 22.588], [2.845, 7.851, 18.993], [5.049, 3.015, 16.194], [5.712, 1.203, 21.841], [7.91, 2.95, 22.935], [2.768, 8.201, 22.772], [6.601, 6.455, 21.215], [8.92, 5.008, 14.957], [5.316, 10.449, 15.813], [1.439, 9.947, 22.814], [3.724, 8.132, 20.936], [6.602, 2.952, 21.216], [3.533, 7.746, 16.907], [7.908, 6.445, 22.931], [6.96, 7.295, 15.423], [7.149, 6.341, 19.168], [2.61, 1.24, 15.544], [1.431, 1.193, 18.307], [9.125, 4.701, 22.576], [7.706, 4.804, 17.277], [8.358, 6.51, 13.93], [2.764, 1.199, 22.762], [10.187, 2.943, 21.872], [5.479, 8.264, 17.635], [6.602, 9.953, 21.219], [8.11, 4.735, 20.83], [2.148, 6.492, 20.972], [7.907, 9.947, 22.941], [10.186, 6.448, 21.875], [10.186, 9.947, 21.884], [5.711, 8.203, 21.842], [0.399, 4.696, 23.648], [3.579, 4.685, 20.881], [3.754, 1.284, 20.86], [6.192, 8.912, 14.581], [1.347, 6.398, 19.018], [5.199, 10.316, 18.044], [9.943, 7.62, 14.902], [9.124, 8.201, 22.584], [8.92, 8.681, 19.059], [2.766, 4.703, 22.76], [9.111, 7.827, 17.31], [4.118, 8.368, 15.072], [0.318, 8.201, 19.498], [7.032, 3.118, 19.195], [6.7, 1.195, 17.305], [9.692, 3.232, 14.925], [4.725, 9.827, 20.243], [0.398, 1.201, 23.657], [8.385, 1.418, 18.574], [1.339, 7.774, 12.074], [9.33, 1.744, 16.886], [2.428, 4.757, 19.114], [1.437, 2.948, 22.808], [0.397, 8.195, 23.656], [7.123, 9.994, 19.159], [0.741, 1.147, 16.422], [2.233, 10.011, 20.776], [9.901, 5.701, 18.92], [2.256, 2.846, 20.955], [4.964, 2.033, 12.233], [4.219, 1.303, 18.819], [4.951, 9.25, 12.814], [2.808, 3.124, 15.814], [9.542, 3.165, 18.988], [6.606, 5.682, 13.069], [7.635, 2.62, 14.971], [1.326, 2.957, 19.192], [8.611, 1.144, 12.488], [3.389, 4.454, 11.028], [5.172, 2.89, 18.362], [1.32, 7.093, 16.954], [0.576, 9.503, 16.699], [6.166, 1.829, 15.54], [8.455, 4.617, 18.904], [9.753, 10.432, 18.925], [3.3, 7.986, 13.332]]}, "run_times": ["melt and quench of 2 cells with the learned potential PET-MAD, 64 runs (161 atoms): 2,930 to 5,419 s each on 4 vCPUs (AMD EPYC, Intel Xeon).", "r²SCAN relaxation, 127 runs (161 atoms): 95 to 744 s each on 16 vCPUs (AMD EPYC, Intel Xeon).", "HSE06 single point, 4 runs (161 atoms): 447 to 603 s each on 16 vCPUs (AMD EPYC, Intel Xeon)."]}